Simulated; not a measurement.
{"material": "amorphous Si₈₁Li₁₂B₇ oxide", "nominal_atomic_percent": {"B": 2.51, "Li": 4.31, "O": 64.09, "Si": 29.08}, "how_its_cells_were_made": "The learned potential PET-MAD-S 1.6 cooled 6 melts of about 100 atoms (starting temperature 4300 to 4500 K) at 120 K/ps, with its pressure corrected to DFT's, to 45% of their starting temperature, and then to 300 K in a few ps. VASP, in r²SCAN+rVV10 without spin, then relaxed each glass's atoms and volume at 0 K. Springs kept the hot anions from pairing. So fast a quench leaves more disorder than a real glass has, and the composition may really crystallise or unmix.", "cells": 6, "density": {"method": "The volume that VASP's r²SCAN+rVV10 gave after the learned potential's quench.", "known_error": "It was 4% from the measured density (root mean square) in 45 oxide glasses and dense films.", "g_per_cm3": 2.25}, "thermal_conductivity": {"method": "Calculated by the harmonic theory of Allen and Feldman, in r²SCAN+rVV10 without spin, by our plane-wave PAW DFT code. That relaxed each cell's atoms again at its volume, to 0.003 eV/Å, and found its force constants by perturbation theory, at 500 eV and Γ. They were interpolated to 4×4×4 wavevectors, with the long-ranged forces of the Born charges. A mode's diffusivity sums its couplings to the others by the heat flux, and we gave that sum's delta function a Gaussian's standard deviation of 1.5 to 1.6 meV, which is four spacings of the lower half of the modes. The modes have Bose–Einstein statistics, and the structure is frozen at every temperature. Anharmonicity, the long free paths of sound waves, any electrons' heat and a film's interfaces are left out.", "known_error": "It usually reads low, and it failed its check on films. For about 55 bulk oxide glasses at room temperature, it gave a median 0.8 of the measured value, and 0.65 to 1.1 for eight in ten. About a quarter of those were measured as diffusivities, which we multiplied by our own heat capacities. For 19 oxide and nitride films the median was 0.8 too, but that range was 0.5 to 1.6, and it predicted the changes between one laboratory's films no better than assuming none. In–Zn and In–Ga–Zn oxides read 0.45 to 0.75, and no oxide of Hf or Zr could be checked. Other temperatures are nearly unchecked, and the cold values can be much lower still, as Si₃N₄'s was at 100 K.", "numerical_tests": "In tests on three to fourteen oxide cells each, other k-points, a higher cutoff or HSE06 moved the value at 300 K by under 2%. Twice the atoms moved Al₂O₃'s by 2%, and SiO₂'s by −1 ± 8%. VASP's force constants, with our own sum, agreed within 3% in two cells.", "cautions": ["Some of these results are doubtful; see the notes after them."], "at_300_k_w_per_m_k": 0.936, "its_standard_error_over_the_cells": 0.02, "by_cell_at_300_k_w_per_m_k": {"1": 0.957, "2": 0.983, "3": 0.928, "4": 0.832, "5": 0.964, "6": 0.952}, "thermal_diffusivity_at_300_k_mm2_per_s": 0.535, "by_temperature_w_per_m_k": {"100 K": 0.46, "150 K": 0.642, "200 K": 0.771, "250 K": 0.865, "300 K": 0.936, "400 K": 1.03, "500 K": 1.1, "600 K": 1.14}, "notes_on_the_results": {"cautions": ["In cell 3, some interpolated modes away from Γ are imaginary, and are left out."]}}, "minimum_thermal_conductivity": {"method": "Cahill and Pohl's formula, for comparison, with the speeds of sound from Voigt's averages of VASP's r²SCAN+rVV10 elastic constants. For those a learned potential proposed how the ions follow a strain.", "known_error": "For about 75 oxides and nitrides, the value at 300 K was a median 1.0 times the measured one, and 0.7 to 1.6 for eight in ten. Such cells' Young's moduli average about a fifth under the measured ones, so the speeds are probably a tenth low.", "longitudinal_and_transverse_speeds_km_per_s": [5.71, 3.43], "at_300_k_w_per_m_k": 1.0, "at_high_temperature_w_per_m_k": 1.2}, "thermodynamics": {"method": "Our harmonic sums over the same r²SCAN+rVV10 modes of our DFT code, at constant volume.", "known_error": "They weren't checked against measurements. They leave out anharmonicity, expansion, the glass transition and the configurational entropy.", "heat_capacity_j_per_g_k": {"100 K": 0.28, "150 K": 0.438, "200 K": 0.572, "250 K": 0.684, "300 K": 0.779, "400 K": 0.924, "500 K": 1.02, "600 K": 1.09}, "vibrational_entropy_at_300_k_j_per_k_and_mole_of_atoms": 14.3, "zero_point_energy_mev_per_atom": 104.0}, "vibrations": {"method": "Our sums over the same harmonic r²SCAN+rVV10 modes and Allen–Feldman diffusivities of our DFT code, with the cells pooled. A participation ratio is 1 where all atoms share a mode's energy equally.", "known_error": "They weren't checked against measurements. In four cells of various glasses, VASP's wavenumbers agreed within about 5 cm⁻¹ (root mean square). So small a cell describes the lowest band poorly, and overstates a localised mode's participation ratio.", "columns": ["per cent of the modes", "their mean diffusivity in mm²/s", "per cent of the conductivity at 300 K", "their mean participation ratio at Γ", "per cent of the infrared intensity at Γ, by the Born charges of every cell"], "by_wavenumber_per_cm": {"0 to 100": [6.3, 0.95, 18.6, 0.46, 0.1], "100 to 200": [11.7, 0.733, 25.9, 0.45, 0.8], "200 to 300": [11.6, 0.623, 20.3, 0.45, 1.4], "300 to 400": [12.7, 0.481, 15.3, 0.48, 3.4], "400 to 500": [11.8, 0.351, 9.1, 0.46, 10.7], "500 to 600": [5.9, 0.275, 3.0, 0.37, 3.5], "600 to 700": [5.3, 0.349, 2.8, 0.33, 2.6], "700 to 800": [6.2, 0.323, 2.4, 0.31, 3.8], "800 to 900": [6.2, 0.171, 1.0, 0.23, 6.0], "900 to 1000": [4.1, 0.085, 0.2, 0.1, 13.8], "1000 to 1100": [7.3, 0.165, 0.6, 0.19, 31.9], "1100 to 1200": [7.2, 0.257, 0.7, 0.21, 13.1], "1200 to 1300": [2.3, 0.226, 0.2, 0.12, 3.3], "1300 to 1400": [0.8, 0.081, 0.0, 0.03, 3.6], "1400 to 1500": [0.5, 0.069, 0.0, 0.03, 1.9]}}, "dielectric_response": {"method": "Perturbation theory in r²SCAN+rVV10 by our DFT code, on a shifted 2×2×2 mesh, with the ions' part from the harmonic modes at Γ. One soft mode can dominate that part in a cell, so these are medians over every cell.", "known_error": "These weren't themselves checked against measurements. In 356 oxide cells both constants were a median 2% above those of a method in VASP, whose static constant erred by about 25% against measured oxides. That one was 1.6 to 1.8 times too high for five of nine films with much La or Zr, and only 0.4 to 0.6 of the four highest measured constants, those of Nb₂O₅, SrTa₂O₆, LaLuO₃ and a bismuth borate.", "electronic_dielectric_constant": 2.18, "static_dielectric_constant": 4.56, "mean_born_charges_e": {"B": 2.25, "Li": 1.06, "O": -1.61, "Si": 3.21}}, "run_times": ["r²SCAN+rVV10 relaxation, perturbation theory with a field and Allen–Feldman sums in our DFT code, 6 runs (98 to 102 atoms): 357 to 568 s each on 16 vCPUs (AMD EPYC)."]}